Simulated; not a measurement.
{"formula": "NaFe4Mo5O20", "space_group": "P-1", "property": "magnetic ordering temperature, exchange couplings and magnons", "method": {"name": "r²SCAN+U (U = 2.5 eV on Fe and 2.7 eV on Mo) fit to collinear orders' energies, with a classical Monte Carlo", "program": "The DFT code and UppASD 6.0.2", "known_error": "On oxides and fluorides with a U it was mostly too low, and came within a quarter of the measured ordering temperature for 7 of 9 in our first test but only 1 of 11 in a second, where it gave 0.1 to 2 times the measured one, and it was far too high for a ferromagnetic iodide."}, "notes": ["The couplings are from the energies of collinear orders, with the relaxed crystal held. 24 runs were made, in cells of up to 120 atoms. The k-meshes have 12 to 24 points.", "The magnons are from linear spin-wave theory without anisotropy.", "The Curie–Weiss temperature is much rougher than an ordering temperature, and can have the wrong sign where couplings compete.", "A coupling's neighbours are the number of such pairs that an atom of its first site has, on average.", "With a U the couplings and magnons may still be too strong. Classical spins order too low, which can hide that in the temperature.", "An element's sites are numbered as they come in the structure.", "The remaining notes are on the crystal's structure and ground state.", "In our tests on oxides, the gap in r²SCAN with a U missed measured ones by 0.5 eV on average, and was about as often too wide as too narrow.", "r²SCAN+U can choose the wrong magnetic order, or give one to a crystal that really has none."], "caution": "Some of these results are doubtful; see the notes after them.", "values": {"neel_temperature_K": 12, "mean_field_temperature_K": 31, "curie_weiss_temperature_K": 13, "model_keeps_the_order": true, "magnon_bandwidth_meV": 6.9, "fastest_magnon_speed_km_per_s": 0.63, "slowest_magnon_speed_km_per_s": 0.17, "mean_spins_with_what_they_induce_μB": {"Fe1": 4.0, "Fe2": 4.0, "Fe3": 4.0, "Fe4": 5.0}, "chief_couplings": [{"pair": "Fe2–Fe2", "distance_Å": 3.24, "neighbours": 1, "spins": "parallel", "J_meV": 1.73}, {"pair": "Fe2–Fe2", "distance_Å": 5.28, "neighbours": 1, "spins": "parallel", "J_meV": -1.11}, {"pair": "Fe3–Fe4", "distance_Å": 3.26, "neighbours": 1, "spins": "parallel", "J_meV": 2.88}, {"pair": "Fe1–Fe3", "distance_Å": 3.33, "neighbours": 1, "spins": "parallel", "J_meV": 1.62}, {"pair": "Fe1–Fe1", "distance_Å": 4.93, "neighbours": 1, "spins": "opposed", "J_meV": -1.63}, {"pair": "Fe1–Fe4", "distance_Å": 4.98, "neighbours": 1, "spins": "opposed", "J_meV": -1.99}, {"pair": "Fe1–Fe4", "distance_Å": 5.3, "neighbours": 1, "spins": "opposed", "J_meV": -0.57}, {"pair": "Fe2–Fe4", "distance_Å": 5.28, "neighbours": 1, "spins": "parallel", "J_meV": 0.49}, {"pair": "Fe2–Fe4", "distance_Å": 5.52, "neighbours": 1, "spins": "parallel", "J_meV": 5.05}, {"pair": "Fe2–Fe4", "distance_Å": 5.56, "neighbours": 1, "spins": "opposed", "J_meV": -0.59}]}, "structure": {"cell": {"a": 6.935, "b": 7.042, "c": 18.01, "alpha": 86.48, "beta": 88.05, "gamma": 78.77}, "sites": [["Na", "2i", 0.1472, 0.339, 0.2646], ["Fe", "2i", 0.1726, 0.0782, 0.1081], ["Fe", "2i", 0.1937, 0.8331, 0.4885], ["Fe", "2i", 0.2231, 0.5718, 0.8735], ["Fe", "2i", 0.2328, 0.303, 0.7321], ["Mo", "2i", 0.2287, 0.8263, 0.2825], ["Mo", "2i", 0.2562, 0.5384, 0.0853], ["Mo", "2i", 0.265, 0.0628, 0.9074], ["Mo", "2i", 0.2546, 0.3156, 0.528], ["Mo", "2i", 0.3122, 0.7815, 0.6914], ["O", "2i", 0.067, 0.6653, 0.2634], ["O", "2i", 0.086, 0.3907, 0.1247], ["O", "2i", 0.1249, 0.1344, 0.5003], ["O", "2i", 0.1446, 0.8749, 0.8823], ["O", "2i", 0.1844, 0.0393, 0.2223], ["O", "2i", 0.1738, 0.7828, 0.1042], ["O", "2i", 0.2058, 0.7999, 0.6049], ["O", "2i", 0.1848, 0.8953, 0.3731], ["O", "2i", 0.1796, 0.1277, 0.9965], ["O", "2i", 0.1925, 0.5412, 0.4773], ["O", "2i", 0.2062, 0.5993, 0.7492], ["O", "2i", 0.2304, 0.279, 0.8444], ["O", "2i", 0.2136, 0.3525, 0.6247], ["O", "2i", 0.2703, 0.5203, 0.989], ["O", "2i", 0.2609, 0.0158, 0.7298], ["O", "2i", 0.4375, 0.2906, 0.3201], ["O", "2i", 0.4778, 0.7125, 0.272], ["O", "2i", 0.4848, 0.0318, 0.093], ["O", "2i", 0.4812, 0.4537, 0.1305], ["O", "2i", 0.4965, 0.7771, 0.4844]], "relaxed_in": "r²SCAN+U (U = 2.5 eV on Fe and 2.7 eV on Mo)", "starting_structure": "a measured one from the Crystallography Open Database"}, "ground_state": {"method": "r²SCAN+U", "program": "dft", "energy_above_hull_meV_per_atom": 9, "magnetic_order": "antiferromagnetic"}, "notes_on_the_results": {"notes": ["They are fitted to E = −Σ J e·e over pairs of unit vectors, so a positive J favours parallel spins. There are 16 couplings, out to 5.6 Å, which take in those of longer bonds. Of the couplings, 6 are too small to tell from none, and taken as none. The fit misses the energies by 0.16 meV per spin, where those energies span 6.9 meV per spin. So large a misfit could hide weak couplings that matter, so the results are rough.", "All of one atom's couplings add up to: Fe1 +5.81, Fe2 +6.74, Fe3 +4.50, Fe4 +11.6 meV. In such a sum each counts as positive where it favours this order. In the model, parallel spins lie 2.0 meV per spin above this order, with the structure held.", "In the model this order is stable against every small turn, so no spiral, canting or other order lies lower.", "With the same couplings, quantum spins that all had one S would have mean-field and Curie–Weiss temperatures (S + 1)/S times as large as these classical ones. But the model's moments differ in size, and if the real spins do too, no such factor holds.", "The remaining notes are on the crystal's structure and ground state.", "The crystal's relaxation moved far from the starting structure."]}, "run_times": {"this_property": ["r²SCAN+U single point, 24 runs (spin-polarised): from 78 s (60 atoms, 24 k-points) to 12 min (120 atoms, 16 k-points) on 16 vCPUs, summing to 1.8 h.", "UppASD, classical Heisenberg Monte Carlo temperature scan with the model's ground state and spin waves (16 spins and 34 couplings per cell, supercells of some thousands of spins): 26 s on 16 vCPUs (AMD EPYC).", "Together these used 28 vCPU-hours."]}}